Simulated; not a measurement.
{"formula": "KPbAsCl6", "space_group": "P312", "property": "spin–orbit splittings at the band edges", "method": {"name": "r²SCAN with spin–orbit coupling", "program": "dft", "known_error": "In our tests on 11 semiconductors with no atom heavier than tellurium, r²SCAN's split-off energies were typically 5% under the measured ones (in Carrier and Wei, arXiv:cond-mat/0403409), while its gaps are usually too narrow, and its spin splittings have had only one test against measurement (Sakano et al., arXiv:1205.3005)."}, "notes": ["The bands, and so the gap, were made self-consistent with spin–orbit coupling, with no atom moved.", "The remaining notes are on the crystal's structure and ground state.", "Without spin–orbit coupling, the gap in r²SCAN+rVV10 of a halide of Tl or Pb is typically about 10% too narrow.", "With spin–orbit coupling a gap in r²SCAN+rVV10 is usually too narrow, so it needn't be nearer the real one than the gap without."], "caution": "Some of these results are doubtful; see the notes after them.", "values": {"r²SCAN_gap_without_the_coupling_eV": 3.33, "r²SCAN_gap_with_the_coupling_eV": 3.12, "valence_top_at": "A", "conduction_bottom_at": "A", "valence_spin_splitting_meV": 0, "valence_spin_splitting_coefficient_α_eV_Å": "under 0.05", "conduction_spin_splitting_meV": 0, "conduction_spin_splitting_coefficient_α_eV_Å": "under 0.05"}, "structure": {"cell": {"a": 7.035, "c": 6.404}, "sites": [["K", "1a", 0, 0, 0], ["Pb", "1d", "1/3", "2/3", 0.5], ["As", "1f", "2/3", "1/3", 0.5], ["Cl", "6l", 0.3843, 0.0405, 0.7318]], "relaxed_in": "r²SCAN+rVV10", "starting_structure": "a calculated one from the Alexandria database"}, "ground_state": {"method": "r²SCAN+rVV10", "program": "dft", "energy_above_hull_meV_per_atom": 86, "magnetic_order": "none"}, "notes_on_the_results": {"notes": ["Without the coupling, the conduction edge at A has three levels within 503 meV. With it, the second pair of levels there lies 670 meV higher than the first, and the third 814 meV higher. The closest fit to one threefold level has a split-off energy of 560 meV. That doesn't count as a value, since levels so far apart may be unrelated, and fit by chance.", "Without the coupling, the valence edge isn't a threefold level that lies clear of the other bands, so it gets no split-off energy.", "Spins at the valence edge: the band's two branches lie within 1 meV of each other. Near A they have no splitting that is linear in k, or one with a coefficient under 0.05 eV Å. The fit gives about 0.012, which is too small to be resolved here.", "Spins at the conduction edge: the band's two branches lie within 1 meV of each other. Near A they have no splitting that is linear in k, or one with a coefficient under 0.05 eV Å. The fit gives about 0.046, which is too small to be resolved here."]}, "run_times": {"this_property": ["r²SCAN single point, 2 runs (9 atoms): 9 s (4×4×4 k-mesh) and 13 s (150 k-points) on 4 vCPUs (Intel Xeon).", "r²SCAN single point with band energies, 3 runs (9 atoms, 4×4×4 k-mesh): from 10 s (bands at 6 k-points) to 20 s (bands at 48 k-points) on 4 vCPUs (Intel Xeon), summing to 42 s.", "r²SCAN+SOC single point with band energies (9 atoms, 4×4×4 k-mesh, with a search for the band edges over many further k-points): 32 s on 16 vCPUs (Intel Xeon).", "Together these used 13 vCPU-minutes."]}}